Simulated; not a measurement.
{"formula": "C28H26CuN4O10", "space_group": "P-1", "property": "Bader charges", "method": {"name": "r²SCAN+rVV10, with Bader's analysis of the density", "program": "our DFT code", "known_error": "In our tests on over 100 crystals, our DFT code's and VASP's mean charges of an element differed by 0.01 e in the median, and by about 0.3 e at most, in perchlorates, where our DFT code's match a calculation with all the electrons."}, "notes": ["Sites are numbered by element in the order of the structure's list, and are given only where an element's atoms differ by 0.05 e or more.", "A Bader charge is not an oxidation state: in a salt it's usually smaller, and in an alloy it also counts how the atoms share the space.", "Our own script averages the atoms' charges, and gives any maximum of the density on a bond between two like atoms of a non-metal or metalloid to those atoms.", "The remaining notes are on the crystal's structure and ground state.", "r²SCAN binds monovalent Cu in oxides too weakly against divalent Cu and the metal, by about 0.1 eV for each Cu atom in our test against measurement. So it makes Cu₂O unstable against CuO and Cu, though the real one is stable.", "Without a U, the gap in r²SCAN+rVV10 of a compound with moments on an open d shell can be several times too narrow.", "r²SCAN+rVV10 can choose the wrong magnetic order, or give one to a crystal that really has none."], "caution": "The crystal's structure or ground state is in some doubt; see the notes after the results.", "values": {"mean_charges_e": {"N": -1.34, "H": 0.24, "Cu": 1.22, "C": 0.37, "O": -1.24}, "charges_of_unlike_sites_e": {"H1": 0.07, "H2": 0.08, "H3": 0.08, "H4": 0.1, "H5": 0.15, "H6": 0.14, "H7": 0.49, "H8": 0.62, "H9": 0.04, "H10": 0.61, "H11": 0.1, "H12": 0.51, "H13": 0.1, "C1": -0.04, "C2": 1.72, "C3": -0.03, "C4": 0.52, "C5": 0.0, "C6": 0.55, "C7": -0.01, "C8": -0.05, "C9": -0.02, "C10": 1.58, "C11": -0.01, "C12": -0.04, "C13": -0.04, "C14": 1.02, "O1": -1.23, "O2": -1.28, "O3": -1.24, "O4": -1.26, "O5": -1.17}, "mean_basin_volumes_Å3": {"N": 14.8, "H": 4.9, "Cu": 9.4, "C": 9.7, "O": 17.3}}, "structure": {"cell": {"a": 7.778, "b": 9.39, "c": 9.803, "alpha": 75.39, "beta": 74.12, "gamma": 86.97}, "sites": [["N", "2i", -0.0002, 0.9147, 0.2057], ["N", "2i", 0.3223, 0.8651, 0.5682], ["H", "2i", -0.0154, 0.5153, 0.1848], ["H", "2i", 0.004, 0.7496, 0.6059], ["H", "2i", 0.1901, 0.6453, 0.2715], ["H", "2i", 0.2573, 0.2905, 0.4808], ["H", "2i", 0.2521, 0.18, 0.74], ["H", "2i", 0.2521, 0.9994, 0.169], ["H", "2i", 0.225, 0.803, 0.6493], ["H", "2i", 0.2465, 0.8365, 0.9013], ["H", "2i", 0.3334, 0.4759, 0.7424], ["H", "2i", 0.3936, 0.9586, 0.847], ["H", "2i", 0.4038, 0.2198, 0.0602], ["H", "2i", 0.4228, 0.9044, 0.5988], ["H", "2i", 0.3941, 0.6523, 0.85], ["Cu", "1a", 0, 0, 0], ["C", "2i", 0.0047, 0.7965, 0.4929], ["C", "2i", 0.0509, 0.2688, 0.0855], ["C", "2i", 0.121, 0.4797, 0.1776], ["C", "2i", 0.1401, 0.1653, 0.699], ["C", "2i", 0.1416, 0.2269, 0.5545], ["C", "2i", 0.1415, 0.9365, 0.2505], ["C", "2i", 0.1495, 0.8803, 0.3939], ["C", "2i", 0.1806, 0.3578, 0.1202], ["C", "2i", 0.2338, 0.5514, 0.2264], ["C", "2i", 0.3113, 0.9186, 0.432], ["C", "2i", 0.3562, 0.3115, 0.108], ["C", "2i", 0.4079, 0.5007, 0.2196], ["C", "2i", 0.4689, 0.3822, 0.1587], ["C", "2i", 0.4702, 0.4303, 0.724], ["O", "2i", 0.1164, 0.1866, -0.0001], ["O", "2i", 0.112, 0.723, 0.8518], ["O", "2i", 0.2995, 0.9114, 0.9322], ["O", "2i", 0.4278, 0.0026, 0.3374], ["O", "2i", 0.4895, 0.6675, 0.3392]], "relaxed_in": "r²SCAN+rVV10", "starting_structure": "a measured one from the Crystallography Open Database"}, "ground_state": {"method": "r²SCAN+rVV10", "program": "our DFT code", "energy_above_hull_meV_per_atom": 201, "magnetic_order": "ferromagnetic", "kind_of_order_is_decided_in_this_method": false}, "notes_on_the_results": {"notes": ["The basins leave out 4% of the cell, where the density is under 0.001 electrons per bohr³.", "The remaining notes are on the crystal's structure and ground state.", "The magnetic order is undecided, since the lowest states are too close to rank with confidence. The spins lie 7.8 Å or more apart and hardly couple, so they would be paramagnetic at all but the lowest temperatures."]}, "run_times": {"this_property": ["Our DFT code, r²SCAN+rVV10 single point with Bader charges (69 atoms, 72 k-points, spin-polarised): 84 s on 16 vCPUs (AMD EPYC)."]}}